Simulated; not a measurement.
{"formula": "Fe6RhSi", "space_group": "P4/mmm", "property": "optical response and colour of a metal", "method": {"name": "r²SCAN", "program": "dft", "known_error": "In our tests on 21 metals, its reflectance near 633 nm missed the measured one by 4 percentage points in the median, but by 19 to 28 in copper, TiN and AuAl₂, and in an earlier test by 38 in VN."}, "notes": ["The spectrum is that of independent particles, without local fields or spin–orbit coupling. The free electrons' damping isn't calculated, but taken as 0.1 eV. The transitions between bands are smeared by 0.1 eV, and their lifetimes, which would smooth peaks and dips, are left out.", "A reflectance is a flat surface's at normal incidence, and the colour is that of its mirror reflection in daylight. They and ε are means over polarisations. The film is free-standing and has that mean ε, and the sunlight is AM1.5G. The sphere is far smaller than the wavelength, and a value for a range is a mean over photon energy. The dip is the lowest clear local minimum from 390 to 750 nm, and its place is only rough.", "These are the figures of the magnetic order that is given, and can change much with that order. The plasma energy and colour can be far off if the moments are false.", "The lowest plasmon is taken as the first energy at which ε₁ rises through zero with an ε₂ under 2, or under 5 if that zero is sharp. The strongest peak of energy loss can lie far higher. Over 8 eV ε₁ often grazes zero, so the plasmon can be many eV wide, and another zero could have counted. Its energy hasn't been tested against measurement.", "The remaining notes are on the crystal's structure and ground state.", "r²SCAN puts the magnetic metals Cr, Fe and Co too low in energy beside many of their compounds, so one that has been made can seem unstable, most of all where that element is among its competing phases.", "r²SCAN can give a metal moments that are too large, or that the real one lacks, and can choose the wrong order."], "caution": "The crystal's structure or ground state is in some doubt; see the notes after the results.", "values": {"unscreened_plasma_energy_of_free_electrons_eV": 5.08, "least_unscreened_plasma_energy_over_polarisations_eV": 4.93, "polarisation_of_plasmon_and_onset": "none, as they are those of the mean ε", "lowest_plasmon_eV": 16.75, "interband_onset_eV": null, "reflectance_percent": {"450 nm": 54, "550 nm": 59, "633 nm": 63, "650 nm": 63}, "permittivity_at_633_nm": {"ε1": -7.4, "ε2": 24}, "dip_in_reflectance": {"wavelength_nm": 400, "reflectance_percent": 51}, "interband_ε2": {"0.5 eV": 56, "0.75 eV": 47, "1 eV": 40, "1.25 eV": 36, "1.5 eV": 32, "2 eV": 22, "3 eV": 14, "5 eV": 7.0}, "plasmonic_quality_−ε1/ε2_at_633_nm": 0.31, "colour_CIELAB": {"L*": 81, "a*": 1, "b*": 5, "C*": 5}, "sunlight_absorbed_by_an_opaque_piece_percent": 36, "daylight_through_a_10_nm_film_percent": 21, "width_of_hyperbolic_range_eV": 0.0, "absorption_of_a_small_sphere_in_water_um2_per_um3": {"400 to 700 nm": 15, "700 to 1350 nm": 4.2}, "mean_interband_ε2_from_800_to_2500_nm": 41}, "structure": {"cell": {"a": 4.062, "c": 5.858}, "sites": [["Fe", "1a", 0, 0, 0], ["Fe", "1d", 0.5, 0.5, 0.5], ["Fe", "4i", 0, 0.5, 0.2464], ["Rh", "1b", 0, 0, 0.5], ["Si", "1c", 0.5, 0.5, 0]], "relaxed_in": "r²SCAN", "starting_structure": "a calculated one from the Open Quantum Materials Database"}, "ground_state": {"method": "r²SCAN", "program": "dft", "energy_above_hull_meV_per_atom": 106, "magnetic_order": "ferromagnetic"}, "notes_on_the_results": {"notes": ["The free electrons' plasma energy is 5.08 eV (4.9 across c and 5.4 along c). The mean ε₁ first rises through zero at 7.09 eV, but with an ε₂ of 4.6 that is too damped to count as a plasmon. With such a loss a zero counts only if its width is under a fifth of its energy, and this one's width is 2.67 eV. The lowest zero that is sharp, or has little loss, is the plasmon at 16.75 eV.", "The mean ε₂ of the transitions between bands is already over 1 at 0.3 eV, the lowest energy that is looked at, so no onset is given. A clear window, in which it stays under 1 just above the plasmon, is looked for only where the plasmon lies under 5 eV.", "The absorption of a small sphere of it in water has no strong, clear peak between 0.5 and 5 eV, but rises to 72 μm² per μm³ by 5 eV. The sphere's plasmon needs ε₁ near −3.5 and a small ε₂.", "From 6.85 eV to 7.29 eV, ε₁ is negative for one polarisation and positive for another. But to count as hyperbolic it has to be larger in size than ε₂ in both, and no such range is 0.05 eV wide. Within that stretch it comes nearest at 7.03 eV, where ε is −0.63 + 4.6i across c and 0.63 + 4.5i along c.", "The remaining notes are on the crystal's structure and ground state.", "The ground state leaves out spin–orbit coupling, which is strong on Rh, and can change or remove the moments, and with them the order and any gap."]}, "run_times": {"this_property": ["r²SCAN single point with independent-particle optics (8 atoms, 864 k-points, 137 bands, k·p interpolation between the k-points, spin-polarised): 2.2 min on 4 vCPUs (AMD EPYC)."]}}